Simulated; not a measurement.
{"formula": "RuPdAl2", "space_group": "P4/mmm", "property": "plasma frequency and Fermi velocity", "method": {"name": "r²SCAN", "program": "The DFT code and BoltzTraP2 26.3.1", "known_error": "In our tests on 28 metals, its plasma frequencies missed the measured ones by 13% in the median and were mostly too high, most of all in the magnets Fe and FeSn, at 1.7 and 2.6 times the measured."}, "notes": ["BoltzTraP2 interpolated the bands from 855 irreducible k-points. The sums over the Fermi surface are at 300 K, without spin–orbit coupling. The plasma frequency is Drude's, unscreened. All electrons are taken to have one mean free path λ, which isn't calculated. Correlations that make electrons heavier are left out."], "values": {"plasma_frequency_eV": 4.99, "rms_fermi_velocity_1e5_m_per_s": 8.71, "resistivity_times_mean_free_path_1e-16_ohm_m2": 18.4, "lowest_plasma_frequency_eV": 4.96, "highest_plasma_frequency_eV": 5.07, "resistivity_times_mean_free_path_along_best_axis_1e-16_ohm_m2": 17.6, "resistivity_times_mean_free_path_along_worst_axis_1e-16_ohm_m2": 18.8}, "structure": {"cell": {"a": 4.198, "c": 3.073}, "sites": [["Ru", "1a", 0, 0, 0], ["Pd", "1c", 0.5, 0.5, 0], ["Al", "2e", 0, 0.5, 0.5]], "relaxed_in": "r²SCAN", "starting_structure": "a calculated one from the Alexandria database"}, "ground_state": {"method": "r²SCAN", "program": "dft", "energy_above_hull_meV_per_atom": 0, "magnetic_order": "none"}, "notes_on_the_results": {"notes": ["The plasma frequency is 4.96 eV in the ab plane and 5.07 along c, with a root mean square of 4.99. On their own k-mesh, these sums have 0.17 states per eV and atom at the Fermi level.", "The resistivity times λ is 18.8 × 10⁻¹⁶ Ω m² in the ab plane and 17.6 along c, with a harmonic mean of 18.4."]}, "run_times": {"this_property": ["r²SCAN single point with band energies, 5 runs (4 atoms, 784 k-points): from 8 s to 16 s (both of those: bands at 320 k-points) on 4 vCPUs (Intel Xeon), summing to 53 s.", "BoltzTraP2, band interpolation and Boltzmann transport, 3 runs (4 atoms, 4 bands): from 10 s (336 irreducible k-points) to 16 s (855 irreducible k-points) on 4 vCPUs (AMD EPYC), summing to 38 s.", "Together these used 6.1 vCPU-minutes."]}}